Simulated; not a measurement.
{"formula": "Bi2RuO5", "space_group": "P2_1/c", "property": "Bader charges", "method": {"name": "r²SCAN, with Bader's analysis of the density", "program": "our DFT code", "known_error": "In our tests on over 100 crystals, our DFT code's and VASP's mean charges of an element differed by 0.01 e in the median, and by about 0.3 e at most, in perchlorates, where our DFT code's match a calculation with all the electrons."}, "notes": ["Sites are numbered by element in the order of the structure's list, and are given only where an element's atoms differ by 0.05 e or more.", "A Bader charge is not an oxidation state: in a salt it's usually smaller, and in an alloy it also counts how the atoms share the space.", "Our own script averages the atoms' charges, and gives any maximum of the density on a bond between two like atoms of a non-metal or metalloid to those atoms.", "The values leave out spin–orbit coupling.", "The remaining notes are on the crystal's structure and ground state.", "The magnetic orders were compared without spin–orbit coupling, which is strong on Ru, and can change which is lowest.", "r²SCAN can choose the wrong magnetic order, or give one to a crystal that really has none."], "caution": "The crystal's structure or ground state is in some doubt; see the notes after the results.", "values": {"mean_charges_e": {"Bi": 1.92, "Ru": 1.87, "O": -1.14}, "charges_of_unlike_sites_e": {"O1": -1.26, "O2": -1.13, "O3": -1.17, "O4": -1.02, "O5": -1.13}, "mean_basin_volumes_Å3": {"Bi": 19.8, "Ru": 11.1, "O": 13.5}}, "structure": {"cell": {"a": 3.893, "b": 15.271, "c": 7.948, "beta": 93.95}, "sites": [["Bi", "4e", 0.1831, 0.2454, 0.3205], ["Bi", "4e", 0.2488, 0.5758, 0.8661], ["Ru", "4e", 0.2404, 0.5672, 0.4175], ["O", "4e", 0.1432, 0.172, 0.5808], ["O", "4e", 0.205, 0.5013, 0.212], ["O", "4e", 0.242, 0.6422, 0.6289], ["O", "4e", 0.2569, 0.0458, 0.063], ["O", "4e", 0.2714, 0.6774, 0.2822]], "relaxed_in": "r²SCAN", "starting_structure": "a calculated one from the Alexandria database"}, "ground_state": {"method": "r²SCAN", "program": "our DFT code", "energy_above_hull_meV_per_atom": 97, "magnetic_order": "antiferromagnetic"}, "notes_on_the_results": {"notes": ["The remaining notes are on the crystal's structure and ground state.", "The crystal's relaxation began in space group Pnma with 32 atoms in the primitive cell, and didn't keep that symmetry.", "One compound that might be among its lowest competing phases, Bi₁₅Ru₁₆O₅₅ (from the Materials Project, space group Cm, with 172 atoms in its primitive cell), went uncalculated, so the energy above the hull may be too low.", "The ground state's band edges weren't searched for again with spin–orbit coupling, so its gap with that may be too wide.", "Without a U, the gap in r²SCAN of a compound with moments on an open d shell can be several times too narrow."]}, "run_times": {"this_property": ["Our DFT code, r²SCAN single point with Bader charges (64 atoms, 48 k-points, spin-polarised): 5.1 min on 16 vCPUs (AMD EPYC)."]}}